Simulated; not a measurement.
{"formula": "Sr2Ca2Ga3", "space_group": "C2/m", "property": "optical response and colour of a metal", "method": {"name": "r²SCAN", "program": "dft", "known_error": "In our tests on 21 metals, its reflectance near 633 nm missed the measured one by 4 percentage points in the median, but by 19 to 28 in copper, TiN and AuAl₂, and in an earlier test by 38 in VN."}, "notes": ["The spectrum is that of independent particles, without local fields or spin–orbit coupling. The free electrons' damping isn't calculated, but taken as 0.1 eV. The transitions between bands are smeared by 0.1 eV, and their lifetimes, which would smooth peaks and dips, are left out.", "A reflectance is a flat surface's at normal incidence, and the colour is that of its mirror reflection in daylight. They and ε are means over polarisations. The film is free-standing and has that mean ε, and the sunlight is AM1.5G. The sphere is far smaller than the wavelength, and a value for a range is a mean over photon energy.", "The lowest plasmon is taken as the first energy at which ε₁ rises through zero with an ε₂ under 2, or under 5 if that zero is sharp. The strongest peak of energy loss can lie far higher. Over 8 eV ε₁ often grazes zero, so the plasmon can be many eV wide, and another zero could have counted. Its energy hasn't been tested against measurement."], "caution": "The crystal's structure or ground state is in some doubt; see the notes after the results.", "values": {"unscreened_plasma_energy_of_free_electrons_eV": 3.48, "least_unscreened_plasma_energy_over_polarisations_eV": 2.18, "polarisation_of_plasmon_and_onset": "in the direction in which the crystal conducts best", "lowest_plasmon_eV": 10.88, "interband_onset_eV": null, "reflectance_percent": {"450 nm": 54, "550 nm": 59, "633 nm": 61, "650 nm": 60}, "permittivity_at_633_nm": {"ε1": -7.0, "ε2": 14}, "interband_ε2": {"0.5 eV": 44, "0.75 eV": 34, "1 eV": 28, "1.25 eV": 22, "1.5 eV": 18, "2 eV": 13, "3 eV": 5.7, "5 eV": 3.4}, "plasmonic_quality_−ε1/ε2_at_633_nm": 0.51, "colour_CIELAB": {"L*": 81, "a*": -1, "b*": 5, "C*": 5}, "sunlight_absorbed_by_an_opaque_piece_percent": 39, "daylight_through_a_10_nm_film_percent": 37, "width_of_hyperbolic_range_eV": 0.0, "absorption_of_a_small_sphere_in_water_um2_per_um3": {"400 to 700 nm": 33, "700 to 1350 nm": 6.4}, "mean_interband_ε2_from_800_to_2500_nm": 28}, "structure": {"cell": {"a": 14.454, "b": 3.933, "c": 8.525, "beta": 117.65}, "sites": [["Sr", "4i", 0.3927, 0, 0.2015], ["Ca", "4i", 0.3324, 0, 0.7113], ["Ga", "2a", 0, 0, 0], ["Ga", "4i", 0.0838, 0, 0.4779]], "relaxed_in": "r²SCAN", "starting_structure": "a calculated one from the Alexandria database"}, "ground_state": {"method": "r²SCAN", "program": "dft", "energy_above_hull_meV_per_atom": 82, "magnetic_order": "none"}, "notes_on_the_results": {"notes": ["The free electrons' plasma energy is 3.48 eV (4.7 along b, 3.2 at 3° from c and 2.2 nearly perpendicular to the bc plane). The plasmon is given for light polarised in the direction in which the crystal conducts best. That polarisation's ε₁ first rises through zero at 5.43 eV, but with an ε₂ of 2.9 that is too damped to count as a plasmon. With such a loss a zero counts only if its width is under a fifth of its energy, and this one's width is 2.98 eV. The lowest zero that is sharp, or has little loss, is the plasmon at 10.88 eV.", "For light polarised in the direction in which the crystal conducts best, the ε₂ of the transitions between bands is already over 1 at 0.3 eV, the lowest energy that is looked at, so no onset is given. A clear window, in which it stays under 1 just above the plasmon, is looked for only where the plasmon lies under 5 eV.", "At 633 nm, depending on the polarisation, the reflectance runs from 60 to 62%, a contrast of 2 points.", "The absorption of a small sphere of it in water has no strong, clear peak between 0.5 and 5 eV, but rises to 94 μm² per μm³ by 5 eV. The sphere's plasmon needs ε₁ near −3.5 and a small ε₂.", "From 0.41 eV to 1.25 eV, ε₁ is negative for one polarisation and positive for another, and that is the widest of several such stretches. But to count as hyperbolic it has to be larger in size than ε₂ in both, and no such range is 0.05 eV wide. Within that stretch it comes nearest at 1.00 eV, where ε is −26 + 21i along b and 11 + 28i along a.", "The remaining notes are on the crystal's structure and ground state.", "The crystal's relaxation moved far from the starting structure."]}, "run_times": {"this_property": ["r²SCAN single point with independent-particle optics (7 atoms, 300 k-points, 120 bands, k·p interpolation between the k-points): 93 s on 4 vCPUs (AMD EPYC)."]}}